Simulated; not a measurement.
{"formula": "IrPtAg", "space_group": "P4/nmm", "property": "electric field gradients and quadrupole couplings", "method": {"name": "r²SCAN", "program": "dft", "known_error": "These runs use's own PAW data, which differ from the ground state's."}, "notes": ["The gradients are for atoms at rest. Vzz is the tensor's principal value of largest size. A coupling is the size of eQVzz/h, for the isotope's tabulated quadrupole moment Q (Stone, IAEA, INDC(NDS)-0833, 2021).", "Spin–orbit coupling is left out, which can move the gradients at and beside Ir and Pt. In our tests it moved some heavy elements' by next to nothing, and Bi's in Bi₂Se₃ by over half.", "We haven't compared a gradient at Pt with measurement, so the known error doesn't cover it."], "caution": "Some of these results are doubtful; see the notes after them.", "values": {"sites": {"Ir": {"Vzz_1e21_V_per_m2": -4.54, "asymmetry": 0.0, "Vzz_axis": "along c", "isotope": "191Ir", "quadrupole_coupling_size_MHz": 89.5, "highest_NQR_line_MHz": 44.8}, "Pt": {"Vzz_1e21_V_per_m2": 3.67, "asymmetry": 0.0}, "Ag": {"Vzz_1e21_V_per_m2": -0.12, "asymmetry": 0.0}}}, "structure": {"origin_choice": 2, "cell": {"a": 2.766, "c": 12.12}, "sites": [["Ir", "2c", 0.25, 0.25, 0.0743], ["Pt", "2c", 0.25, 0.25, 0.7653], ["Ag", "2c", 0.25, 0.25, 0.4105]], "relaxed_in": "r²SCAN", "starting_structure": "a calculated one from the Alexandria database"}, "ground_state": {"method": "r²SCAN", "program": "dft", "energy_above_hull_meV_per_atom": 57, "magnetic_order": "none"}, "notes_on_the_results": {"notes": ["By Löwdin's projections in the DFT code, Ir's d orbitals hold 7.85 electrons, and dxy + dx²−y² − (dxz + dyz)/2 − dz² is −0.02, with z along the axis of Vzz. These counts move charge from anions to cations, so they compare only between sites with like neighbours, and to about 0.03 electron. A positive imbalance makes Vzz more positive, but uneven p orbitals, which aren't counted, often outweigh it.", "The gradient at Pt is what is left of large parts that cancel.", "The gradient at Ir is less sure than the known error says.", "At Pt and Ag, a coarser mesh of k-points may change the gradient by up to a quarter, or by 0.04 × 10²¹ V/m² where it is small."]}, "run_times": {"this_property": ["r²SCAN single point with electric field gradients (6 atoms, 4,410 k-points): 65 s on 4 vCPUs (Intel Xeon).", "r²SCAN single point with electric field gradients on a coarser k-mesh as a check (6 atoms, 2,048 k-points): 69 s on 4 vCPUs (Intel Xeon).", "r²SCAN single point (6 atoms, 900 k-points): 17 s on 4 vCPUs (AMD EPYC).", "Together these used 10 vCPU-minutes."]}}